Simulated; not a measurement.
{"formula": "In4GeS4", "space_group": "Pa-3", "property": "Seebeck coefficient against doping and temperature", "of": {"carriers": "electrons"}, "method": {"name": "Boltzmann equation at a constant relaxation time, on r²SCAN's bands with spin–orbit coupling", "program": "The DFT code and BoltzTraP2 26.3.1", "known_error": "In our only tests with gaps over 1 eV in r²SCAN, on three oxides and TiCoSb, whose gaps reach 2.2 eV, it fell short of all 14 measured coefficients, typically by a third. Our checks add no k-points between the lines that a note describes, so a value can occasionally be off by several times what they show, above all where many bands cross near an edge, as in a supercell."}, "notes": ["Each mass is that of one parabolic band with as many electrons and the same conductivity or Seebeck coefficient.", "While one sign of carrier conducts, the coefficient depends on how the relaxation time changes with energy, and not on its length. The second set of values has scattering in proportion to the density of states, which in doped crystals missed measurements by more, nearly always falling short, and sometimes had the wrong sign.", "The highest power factor is sought among the dopings of 10¹⁷ to 10²¹ per cm³ that give the coefficient the carriers' own sign, and leave the Fermi level within 0.5 eV of the gap.", "Doping only moves the Fermi level in the static crystal's bands, which is crude at 10²¹ per cm³. Phonon drag and polarons are left out, and whether the crystal can be so doped or so heated isn't calculated.", "The remaining notes are on the crystal's structure and ground state.", "The gap in r²SCAN is typically 20 to 30% too narrow, by our tests."], "caution": "Some of these results are doubtful; see the notes after them.", "values": {"net_doping_per_cm3": [1e+18, 1e+19, 1e+20, 1e+21], "seebeck_coefficient_microvolt_per_K": {"300 K": [-266, -102, -27, null], "600 K": [-357, -174, -54, null], "900 K": [-414, -224, -80, null]}, "seebeck_coefficient_with_scattering_by_density_of_states_microvolt_per_K": {"300 K": [-219, -64, -7, null], "600 K": [-302, -122, -15, null], "900 K": [-353, -164, -26, null]}, "conductivity_over_relaxation_time_1e18_per_ohm_m_s": {"300 K": [0.16, 1.5, 11, null], "600 K": [0.15, 1.4, 10, null], "900 K": [0.13, 1.3, 9.9, null]}, "undoped_seebeck_coefficient_microvolt_per_K": {"900 K": -740}, "undoped_seebeck_coefficient_with_scattering_by_density_of_states_microvolt_per_K": {"900 K": -861}, "undoped_conductivity_over_relaxation_time_1e18_per_ohm_m_s": {"900 K": 0.00038}, "undoped_carriers_of_each_sign_per_cm3": {"900 K": 2600000000000000.0}, "fermi_level_above_the_conduction_band_bottom_eV": {"300 K": [-0.01, 0.09, 0.37, null], "600 K": [-0.08, 0.06, 0.36, null], "900 K": [-0.18, 0.02, 0.34, null]}, "conductivity_mass_in_electron_masses": {"300 K": [0.18, 0.19, 0.26, null], "600 K": [0.19, 0.2, 0.27, null], "900 K": [0.21, 0.22, 0.28, null]}, "seebeck_mass_in_electron_masses": {"300 K": [0.17, 0.17, 0.2, null], "600 K": [0.17, 0.18, 0.2, null], "900 K": [0.18, 0.18, 0.2, null]}, "highest_power_factor_over_relaxation_time_1e10_W_per_m_K2_s": {"300 K": 1.6, "600 K": 4.3, "900 K": 7.6}, "doping_at_that_power_factor_per_cm3": {"300 K": 5e+18, "600 K": 2e+19, "900 K": 3e+19}, "seebeck_coefficient_at_that_power_factor_microvolt_per_K": {"300 K": -139, "600 K": -135, "900 K": -142}, "gap_of_these_bands_eV": 1.58}, "structure": {"cell": {"a": 12.304}, "sites": [["In", "8c", 0.2237, 0.2237, 0.2237], ["In", "24d", 0.0355, 0.5603, 0.7256], ["Ge", "8c", 0.1009, 0.1009, 0.1009], ["S", "8c", 0.4234, 0.4234, 0.4234], ["S", "24d", 0.0771, 0.7464, 0.1691]], "relaxed_in": "r²SCAN", "starting_structure": "a measured one from the Crystallography Open Database"}, "ground_state": {"method": "r²SCAN", "program": "dft", "energy_above_hull_meV_per_atom": 0, "magnetic_order": "none"}, "notes_on_the_results": {"notes": ["The bands have a gap of 1.58 eV, against a gap of 1.62 eV without spin–orbit coupling.", "The sums count the calculated bands' states within 1.2 eV of the band edges, with BoltzTraP2's limit on the Fermi function's argument (fd._FD_XMAX) set to 60. For the second set, our script finds the mean squared velocity at each energy in bins of 0.005 meV, on up to eight randomly shifted k-meshes.", "BoltzTraP2 interpolated the bands from 95 k-points that symmetry leaves distinct, and misses further points near the edges by about 4 meV. The crystal's lattice planes lie up to 12.3 Å apart, so each k-point near a band edge was put on a line of 12 across the zone, at right angles to those planes. As a check, the sums were repeated with lines of half as many, with other random shifts. That changes the given tables of Seebeck coefficients and conductivities by 1% or less, with a coefficient's size taken as at least 86 μV/K and at most 500.", "The undoped values hang on the gap, and the coefficient above all on the assumption that electrons and holes have the same relaxation time. At 900 K they hold only for a perfect crystal, since a real one's defects can outnumber so few carriers. At 300 and 600 K so few carriers cross the gap that they aren't given.", "A null Seebeck coefficient at one doping is where the Fermi level would lie over 0.5 eV beyond the gap, which wasn't calculated."]}, "run_times": {"this_property": ["r²SCAN+SOC single point with band energies, 5 runs (72 atoms, 2×2×2 k-mesh): from 1.8 min (bands at 4 k-points) to 17 min (bands at 35 k-points) on 16 vCPUs (Intel Xeon), summing to 42 min.", "BoltzTraP2, band interpolation and Boltzmann transport, 2 runs (72 atoms, 34 bands): 8 s (71 irreducible k-points) and 9 s (95 irreducible k-points) on 4 vCPUs (AMD EPYC).", "Together these used 11 vCPU-hours."]}}